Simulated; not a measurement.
{"formula": "Zr6FeAu2", "space_group": "P-62m", "property": "orbital make-up of the electronic states", "method": {"name": "r²SCAN, with Löwdin's projections of the states", "program": "our DFT code", "known_error": "In our tests on 61 crystals, our DFT code and VASP agreed within 0.05 eV on a centre and 1 point on a share nine times in ten, but another choice of orbitals often changes a share by 10 to 60% of itself, and typically moves a centre by 0.1 eV, or by 0.3 for an early metal's d and 0.7 for a metal's p."}, "notes": ["Our DFT code projects the states on free atoms' orbitals, made orthogonal by Löwdin's method, and our own script averages over energy, so counts and shares are approximate.", "A shell's centre is the mean energy of the middle 80% of its filled states, over all its element's atoms, and its marks are the means around their 10% and 90% points. Its count includes its share of the bonds, so a formally empty shell has one too.", "Energies are from the Fermi level, and states are counted down to −12 eV, or −17 for Zr 4d. A shell may have gaps between its marks, so its centre is a mean and needn't be a level. Weight in a distant band can pull a mark far out, and the centre too.", "Densities of states are of both spins, and are converged to about 5%, except beside narrow peaks and in dips. Those at the Fermi level are averaged over about 0.1 eV, so beside a steep edge they take in its tail.", "The rest of the states lies in shells that aren't named, such as most elements' outer s, or in no orbital, as between the atoms. Most metals' empty p shells aren't projected on, so their neighbours' counts and shares take in part of that weight.", "These states are calculated without spin–orbit coupling, which would split Au 5d.", "The remaining notes are on the crystal's structure and ground state.", "r²SCAN puts the magnetic metals Cr, Fe and Co too low in energy beside many of their compounds, so one that has been made can seem unstable, most of all where that element is among its competing phases."], "caution": "The crystal's structure or ground state is in some doubt; see the notes after the results.", "values": {"filled_shells": {"Zr 4d": {"electrons_per_atom": 3.1, "centre_eV": -1.63, "lower_mark_eV": -4.6, "upper_mark_eV": -0.3}, "Fe 3d": {"electrons_per_atom": 6.9, "centre_eV": -2.0, "lower_mark_eV": -2.9, "upper_mark_eV": -0.7}, "Au 5d": {"electrons_per_atom": 9.5, "centre_eV": -5.33, "lower_mark_eV": -5.7, "upper_mark_eV": -4.3}}, "states_at_the_fermi_level_per_eV_per_atom": 1.04, "mean_states_per_eV_per_atom_in_ranges_from_the_fermi_level": {"−1.5 to 0 eV": 1.02, "−0.3 to 0 eV": 0.99, "0 to 0.3 eV": 1.26, "0 to 1.5 eV": 0.97}, "shares_at_the_fermi_level_percent": {"Zr 4d": 73, "Fe 3d": 8, "Au 5d": 3, "the rest": 16}, "states_at_the_fermi_level_per_eV_per_atom_of_its_element": {"Zr 4d": 1.13, "Fe 3d": 0.76, "Au 5d": 0.13}}, "structure": {"cell": {"a": 7.872, "c": 3.395}, "sites": [["Zr", "3f", 0.4008, 0, 0], ["Zr", "3g", 0.7591, 0, 0.5], ["Fe", "1a", 0, 0, 0], ["Au", "2d", "1/3", "2/3", 0.5]], "relaxed_in": "r²SCAN", "starting_structure": "a calculated one from the Alexandria database"}, "ground_state": {"method": "r²SCAN", "program": "our DFT code", "energy_above_hull_meV_per_atom": 78, "magnetic_order": "ferrimagnetic", "kind_of_order_is_decided_in_this_method": false}, "notes_on_the_results": {"notes": ["Within 1.5 eV of the Fermi level the density of states, per eV and atom and averaged over about 0.1 eV, is highest (1.58) at −0.55 eV. It stays above half of that from −1.08 to +0.97 eV. Within 1.5 eV of the Fermi level it is lowest (0.65) at +1.15 eV.", "The remaining notes are on the crystal's structure and ground state.", "The magnetic order is undecided, since the lowest states are too close to rank with confidence. DFT often gives a metal weak moments that the real one lacks, so this one's may not be real."]}, "run_times": {"this_property": ["Our DFT code, r²SCAN single point with density of states, 3 runs (9 atoms, 1,900-point k-mesh for the density of states, spin-polarised): from 1.9 min (275 k-points) to 3.0 min (1,024 k-points) on 16 vCPUs (AMD EPYC), summing to 6.9 min."]}}